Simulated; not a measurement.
{"guest": "S", "face": "W(110)", "about": "S on the face and between the atoms under it. That bears on whether it gathers at the face of a growing film of W, or is buried in it.", "coverage": "1 S atom in the cell, or 1.8 on each nm²", "method": "Plane-wave PAW DFT in VASP 6.6.1, with its usual datasets at 450 eV. rev-vdW-DF2 made the structures, from the proposals of the learned potential PET-MAD. RPBE, BEEF-vdW and r²SCAN+rVV10 are single points on those, with all lengths scaled to each one's own lattice. The face is an ideal one, in a small cell with no other defect, and energies are electronic unless they say otherwise. The slab is W48, 11.1 Å thick with its lowest 16 atoms held, in a cell of 0.57 nm² by 24.7 Å. Its k-mesh is 3×3 for structures and 5×5 for energies, which are extrapolated from a Gaussian smearing of 0.2 eV, and have a dipole correction. The slab's runs have no spin, and each state was tested for a magnet from one start in rev-vdW-DF2. Against rev-vdW-DF2's, lengths are +0.8% in RPBE, +0.5% in BEEF-vdW, -0.1% in r²SCAN+rVV10. A depth is measured from the surface that a ball of radius 4 Å traces as it rolls over the film's nuclei. An atom is on the face where that is negative, shallow down to 2.15 Å, and deep from there to 4.3 Å.", "search": "PET-MAD relaxed 48 starts of the atom, on the face and under it, and found 5 minima that leave the other atoms on their sites. DFT relaxed the lowest few of each zone, and also started in up to three shallow holes where PET-MAD has no minimum. A zone's state is the lowest that ended there. Any structure in which whole planes of the film had slid was set aside, even if lower, since these values are for the unfaulted film. PET-MAD then tried 10 bands between near minima, and 48 pushes of the atom. A top is the highest saddle that DFT converged on the lowest route that was found between two states, and was followed down on both sides. A route may begin at any site on the face whose depth is less than −0.8 Å, since moves along the face are taken to be easier. A lower state or route may exist, and a hop this near the face needn't have the bulk's barrier.", "known_errors": ["Our check against measurements, mostly quoted ones, had only lone atoms in pure metals, with no halogen and only two on a lattice site. It added the interstitials' zero-point energies. For the deepest H's energy against the enthalpy of solution in the bulk, in 14 cases (H), rev-vdW-DF2 was off by a mean 0.11 eV (24% of their mean size), and by 21% in the changes between them, which met our mark. The first figure is 42% in RPBE, 52% in BEEF-vdW and 23% in r²SCAN+rVV10. For the face's state against the deepest, beside the enthalpy of segregation, in 15 cases (C, S, Si and H), rev-vdW-DF2 was off by a mean 0.29 eV (23% of their mean size), and by 56% in the changes between them, which missed our mark. The first figure is 25% in RPBE, 25% in BEEF-vdW and 30% in r²SCAN+rVV10. Those on a lattice site were off by 0.70 eV (50%) and 0.75 eV (79%), against measurements that we had marked beforehand as weak.", "For the barriers against measured ones, most of which are of diffusion in the bulk and were set beside the inner hop's, in 15 cases (C, H, N and O), rev-vdW-DF2 was off by a mean 0.24 eV (18% of their mean size), and by 34% in the changes between them, which missed our mark. The first figure is 17% in RPBE, 19% in BEEF-vdW and 19% in r²SCAN+rVV10.", "In random samples, the differences between a case's states and tops moved by a mean 0.01 eV (1% of their mean size) and at most 0.10 eV, in 174 cases, with two more k-points each way in rev-vdW-DF2. Lone atoms' formation energies then moved by a mean 0.01 eV (1% of their mean size) and at most 0.14 eV, in 171 cases. The Bader charges' grid wasn't tested.", "Our DFT code, a second code with its own datasets, differed on the energies between states and tops by a mean 0.02 eV (1% of their mean size) and at most 0.14 eV, in 122 cases, and in r²SCAN+rVV10 by a mean 0.02 eV (1% of their mean size) and at most 0.15 eV, in 122 cases. It didn't repeat the formation energies.", "On lattice sites, a larger slab moved those differences in rev-vdW-DF2 by a mean 0.11 eV (13% of their mean size) and at most 0.53 eV, in 18 cases, and the formation energies by a mean 0.09 eV (5% of their mean size) and at most 0.59 eV, in 20 cases.", "Between the atoms, a larger slab moved those differences in rev-vdW-DF2 by a mean 0.08 eV (4% of their mean size) and at most 0.37 eV, in 9 cases, and the formation energies by a mean 0.05 eV (4% of their mean size) and at most 0.20 eV, in 9 cases.", "With three times the starts, on the same potential, 1 of 119 states and 1 of 15 tops were new or over 0.05 eV lower."], "states": {"on the face": {"formation_energy_eV": {"from": "H2S less H2, in the gas", "rev-vdW-DF2": -3.16, "RPBE": -2.66, "BEEF-vdW": -3.0, "r²SCAN+rVV10": -3.27, "range": "0.61 eV, 20% of their mean size", "signs": "agree"}, "in_rev-vdW-DF2": {"depth_Å": -2.11, "height_over_the_clean_face's_outermost_atoms_Å": 1.75, "nearest_neighbours_Å": {"W": [2.43, 2.43, 2.5]}, "bader_charge_e": -0.81, "largest_move_of_a_film_atom_Å": 0.07, "strain_energy_of_the_film_without_its_guests_on_the_structures_mesh_eV": 0.13, "wavenumbers_cm-1": "139 236 335", "it_and_its_neighbours_Å": "S 0.00 0.00 1.75; W 1.08 -1.32 0.03; W -1.61 0.58 0.03; W 1.06 1.50 0.06"}}, "shallow": "No minimum was found that leaves the other atoms on their sites. DFT's starts there ended 1 on the face and 2 with one of the film's atoms moved by over 1.5 Å.", "deep": {"formation_energy_eV": {"from": "H2S less H2, in the gas", "rev-vdW-DF2": 6.08, "RPBE": 6.52, "BEEF-vdW": 6.34, "r²SCAN+rVV10": 6.49, "range": "0.44 eV, 7% of their mean size", "signs": "agree"}, "energy_over_that_on_the_face_eV": {"rev-vdW-DF2": 9.23, "RPBE": 9.18, "BEEF-vdW": 9.34, "r²SCAN+rVV10": 9.76, "range": "0.58 eV, 6% of their mean size", "signs": "agree"}, "in_rev-vdW-DF2": {"depth_Å": 4.09, "height_over_the_clean_face's_outermost_atoms_Å": -4.26, "nearest_neighbours_Å": {"W": [2.11, 2.11, 2.31, 2.31, 2.32, 2.4]}, "bader_charge_e": -1.19, "largest_move_of_a_film_atom_Å": 0.52, "strain_energy_of_the_film_without_its_guests_on_the_structures_mesh_eV": 4.57, "wavenumbers_cm-1": "301 385 680", "it_and_its_neighbours_Å": "S 0.00 0.00 -4.26; W -1.72 1.22 -4.39; W 1.72 -1.21 -4.39; W -1.33 -1.88 -4.33; W 1.33 1.88 -4.33; W 0.00 0.00 -1.93; W 0.00 0.00 -6.65"}}}, "doubts": ["Some of these results are doubtful; see the notes after them."], "notes_on_the_results": {"doubts": ["The deep state isn't the lowest that was found. A structure with one of the film's atoms moved by over 1.5 Å lies 2.69 eV lower, in rev-vdW-DF2 on the structures' mesh, and such structures weren't sought for themselves.", "The top before the deep state is mainly a motion of other atoms than the one that goes in, so its prefactors are rough."]}, "run_times": ["rev-vdW-DF2 single points on a crystal at several volumes in VASP (1 atoms): 403 s on 16 vCPUs (AMD EPYC).", "RPBE single points on a crystal at several volumes in VASP (1 atoms): 21 s on 16 vCPUs (AMD EPYC).", "BEEF-vdW single points on a crystal at several volumes in VASP (1 atoms): 228 s on 16 vCPUs (Intel Xeon).", "r²SCAN+rVV10 single points on a crystal at several volumes in VASP (1 atoms): 94 s on 16 vCPUs (AMD EPYC).", "a search with the learned potential PET-MAD, 5 runs (48 to 49 atoms): 19 to 689 s each on 16 vCPUs (AMD EPYC, Intel Xeon).", "rev-vdW-DF2 relaxation of a slab in VASP, with the learned potential PET-MAD choosing the steps, 14 runs (48 to 49 atoms): 677 to 5,817 s each on 16 vCPUs (AMD EPYC, Intel Xeon).", "rev-vdW-DF2 single point on a slab in VASP, with Bader's charges by critic2, 5 runs (48 to 49 atoms): 610 to 1,151 s each on 16 vCPUs (AMD EPYC).", "RPBE, BEEF-vdW and r²SCAN+rVV10 single points on a slab in VASP, 4 runs (48 to 49 atoms): 2,260 to 4,410 s each on 16 vCPUs (AMD EPYC).", "rev-vdW-DF2 test for spin in VASP (48 atoms): 1,117 s on 16 vCPUs (AMD EPYC).", "rev-vdW-DF2 test for spin, force constants of a guest, and single point without it in VASP, 4 runs (49 atoms): 2,181 to 4,139 s each on 16 vCPUs (AMD EPYC, Intel Xeon).", "rev-vdW-DF2 search for a saddle in VASP, with the learned potential PET-MAD choosing the steps, 4 runs (49 atoms): 1,141 to 5,829 s each on 16 vCPUs (AMD EPYC, Intel Xeon).", "rev-vdW-DF2 relaxations from a saddle's two sides in VASP, with the learned potential PET-MAD choosing the steps, 3 runs (49 atoms): 3,943 to 10,400 s each on 16 vCPUs (AMD EPYC, Intel Xeon).", "rev-vdW-DF2 band between two minima in VASP, with the learned potential PET-MAD choosing the steps, 3 runs (49 atoms): 2,639 to 23,244 s each on 32 vCPUs (AMD EPYC).", "rev-vdW-DF2 relaxation of a molecule, and its single points in four functionals, in VASP, 2 runs (2 to 3 atoms): 132 to 206 s each on 16 vCPUs (AMD EPYC)."]}